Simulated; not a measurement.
{"molecule": "MoO(OMe)2", "what": "How dimethoxooxomolybdenum ionises, takes up an electron and breaks into ions, in the gas", "formula": "C2H6MoO3", "ligands": {"OMe": "methoxo"}, "about": "Each species is calculated as one molecule in vacuum, in its lowest form found. Molecules are chosen to fill series, and some have never been made.", "series": ["The ions of MO(OMe)2, in the gas", "The ions of Mo(O)X2, in the gas", "The ions of MoOₙ(OMe)2, in the gas", "The ions of MoO(OMe)ₙ, in the gas", "Ions by the loss of O from MO(OMe)2, in the gas", "Ions by the loss of O from Mo(O)X2, in the gas", "Ions by the loss of O from MoO(OMe)ₙ, in the gas", "Ions by the loss of OMe from MO(OMe)2, in the gas", "Ions by the loss of X from Mo(O)X2, in the gas", "Ions by the loss of OMe from MoOₙ(OMe)2, in the gas"], "method": {"program": "PySCF 2.15.1, with density fitting. Our own code converges most of its orbitals, by direct minimisation, moves the atoms, and does some of its sums in a faster order.", "structures": "Relaxed in ωB97X-D3(BJ) and def2-TZVP (def2-SVP on C and H past 12 atoms), with core potentials beyond Kr, and with diffuse s and p functions for an anion. Differences of its forces gave the harmonic vibrations. Hirshfeld's charges and spins rest on spherical, spin-restricted Hartree–Fock atoms in their ground configurations, with fractional fillings.", "search": "A neutral's shapes, conformers and spins were searched with the learned potential OrbMol-v2, and then with DFT. Each ion was relaxed in its likely spins, first in def2-SVP, from the neutral's structure, from forms that the potential proposed and, with up to 8 atoms, from stretched and bent ones. It's the lowest form that any start reached, even if its bonds changed. Other isomers weren't searched for, and may lie lower.", "energies": "Differences of single points on those structures, with all electrons and scalar relativity (X2C), in x2c-TZVPPall with diffuse s, p and d functions (on H, x2c-TZVPall with a diffuse s). Each electronic state is the lowest found in ωB97X-D3(BJ), and the other methods start from it. Open shells are unrestricted, and so is a singlet where that was found to lower it. The main method is ωB97M-V, whose VV10 term is added after convergence, and B2GP-PLYP is a double hybrid. Each species has the spin that is lowest in ωB97M-V, unless all three other functionals put another lower. PBE0, and r²SCAN more so, tend to spread a hole or an extra electron too widely, which makes such ions too stable. An anion counts only if it holds its electron, in ωB97M-V and at its own structure, since the energy of one that doesn't depends on the basis.", "CCSD(T)": "On BHandHLYP's determinant of the same state, in x2c-QZVPPall with diffuse s to f functions (on H, x2c-TZVPPall with diffuse s and p). The empty orbitals are cut to the natural ones with fillings over about 10⁻⁴, and MP2 adds the rest. The valence is correlated, with the outer core of groups 1 to 12 and the filled d shell of groups 13 and 14. It isn't extrapolated to a complete basis.", "shared_terms": "Every method's value includes the same spin–orbit shift, from two-component X2C with Boettger's screening, in a split-valence basis, with 30% exact and 70% non-collinear Slater exchange, whose spin part is scaled where a transition metal's spin would otherwise change. In tests that scaling itself lowered a state by up to 0.14 eV (2% of an ionisation energy), and which states had it isn't recorded. The shift can also miss much of a degenerate level's lowering, which matters most in small radicals of heavy metals. Adiabatic values and thresholds are for 0 K, with the same unscaled zero-point energies. Vertical ones have none. An affinity is positive where the anion lies below the neutral.", "neutrals_whose_search_was_refined_in_PBE0-D3(BJ)_in_dft": ["OCH3"]}, "checks_against_measurements": ["On 24 measured vertical ionisation energies of transition metals' compounds (d⁰ and d¹⁰ halides and oxides, metallocenes and two carbonyls), ωB97M-V is off by a mean of 0.22 eV (2.3%), which passes the limit of 5% that was set beforehand, as do its trends. It had no case like this one, so this counts as unchecked.", "On 23 measured adiabatic ionisation energies of transition metals' compounds (small oxides, carbonyls, Cp compounds and three monofluorides), ωB97M-V is off by a mean of 0.22 eV (2.9%), which passes the limit of 5% that was set beforehand, as do its trends. It had no case like this one, so this counts as unchecked.", "On 36 measured adiabatic electron affinities of transition metals' compounds (mostly oxides and carbonyls, with only two halides), ωB97M-V is off by a mean of 0.20 eV (9.8%), which passes the limit of 12% that was set beforehand, as do its trends. It had no case like this one, so this counts as unchecked.", "On 14 measured vertical detachment energies (two thirds of them of metal halides' closed-shell anions), ωB97M-V is off by a mean of 0.13 eV (2.7%), but that is too few to judge. It gave no value for 1 more. Its mean signed error is -2.0%, and its largest is 0.22 eV. Its differences between related molecules are 17% off, and 5 of the 5 that are clearly not zero have the right sign. The other methods' mean errors are PBE0-D3(BJ) 11.1% on 14, r²SCAN-D4 15.0% on 14, B2GP-PLYP-D3(BJ) 5.4% on 14, CCSD(T) 1.2% on 14.", "On 16 measured thresholds of dissociative ionisation (of halomethanes, three hydrides and three carbonyls), ωB97M-V is off by a mean of 0.25 eV (2.1%), which passes the limit of 3% that was set beforehand, as do its trends. It had no case like this one, so this counts as unchecked.", "Vertical affinities and the other thresholds have no check of their own."], "check_of_the_search": "120 of these molecules, of up to 25 atoms, were drawn at random and calculated again from other starts, with twice the search. Of 63 main-group ones, 59 kept their ionisation energies and adiabatic affinity within 0.05 eV (about 0.5% of an ionisation energy), and in 1 a value changed by over 0.2 eV or only one search found the ion. Of 57 with a transition metal, 54 kept their ionisation energies and adiabatic affinity within 0.05 eV (about 0.5% of an ionisation energy), and in none a value changed by over 0.2 eV or only one search found the ion.", "check_in_a_second_code": "Psi4 1.11 repeated ωB97M-V's single points for 56 small molecules drawn at random, from its own first guess and with no search for the electronic state. Of 99 adiabatic ionisation energies and affinities, 88 agree within 0.02 eV (about 0.2% of an ionisation energy, or 1% of an affinity), and 9 differ by over 0.1 eV. In 8 of those Psi4's total energies are the higher, as they would be if it stopped in a higher state. The median difference is 0.3 meV. ", "doubts": ["Some of these results are doubtful; see the notes after them."], "ionisation": {"vertical_ionisation_energy": {"eV": {"ωB97M-V": 7.44, "PBE0-D3(BJ)": 7.13, "r²SCAN-D4": 6.91, "B2GP-PLYP-D3(BJ)": 7.11, "CCSD(T)": 7.26}, "agreement": "They agree on its sign, and span 0.53 eV (7% of ωB97M-V's).", "of_which_eV": {"spin–orbit": 0.01}}, "adiabatic_ionisation_energy": {"eV": {"ωB97M-V": 7.31, "PBE0-D3(BJ)": 7.03, "r²SCAN-D4": 6.84, "B2GP-PLYP-D3(BJ)": 7.01, "CCSD(T)": 7.19}, "agreement": "They agree on its sign, and span 0.47 eV (6% of ωB97M-V's).", "of_which_eV": {"zero-point": 0.03, "spin–orbit": 0.01}}, "the_ion's_relaxation_from_the_neutral's_structure_in_ωB97M-V_eV": -0.15, "the_orbital_that_is_emptied_in_ωB97M-V": {"percent_on": {"Mo 4d": 69, "Mo 5s": 22, "O 2p": 6}, "rms_radius_Å": 1.4, "without_that_electron_it_is_a": "doublet"}}, "attachment": {"vertical_electron_affinity": {"eV": {"ωB97M-V": 0.33, "PBE0-D3(BJ)": 0.41, "r²SCAN-D4": 0.31, "B2GP-PLYP-D3(BJ)": 0.26, "CCSD(T)": 0.3}, "agreement": "They agree on its sign, and span 0.15 eV (45% of ωB97M-V's).", "of_which_eV": {"spin–orbit": -0.01}}, "adiabatic_electron_affinity": {"eV": {"ωB97M-V": 1.06, "PBE0-D3(BJ)": 1.07, "r²SCAN-D4": 1.04, "B2GP-PLYP-D3(BJ)": 0.91, "CCSD(T)": 1.02}, "agreement": "They agree on its sign, and span 0.16 eV (15% of ωB97M-V's).", "of_which_eV": {"zero-point": 0.06, "spin–orbit": -0.01}}, "anion's_vertical_detachment_energy": {"eV": {"ωB97M-V": 1.27, "PBE0-D3(BJ)": 1.08, "r²SCAN-D4": 1.03, "B2GP-PLYP-D3(BJ)": 1.15, "CCSD(T)": 1.25}, "agreement": "They agree on its sign, and span 0.24 eV (19% of ωB97M-V's).", "of_which_eV": {"spin–orbit": 0.0}}, "the_ion's_relaxation_from_the_neutral's_structure_in_ωB97M-V_eV": -0.66, "the_extra_electron's_orbital_in_the_relaxed_anion_in_ωB97M-V": {"percent_on": {"Mo 4d": 64, "Mo 5s": 30, "O 2p": 4}, "rms_radius_Å": 1.7, "without_that_electron_it_is_a": "triplet"}}, "breaking": {"a_threshold_is": "The least energy that an electron has to bring, for two parts at rest in their lowest forms. An ion can appear later than that, since no barrier or rate of breaking is calculated, and attachment happens only at the molecule's resonances, which aren't calculated either. A negative threshold means that the step gives out energy. To break a bond into neutrals or an ion pair, an electron usually has to excite the molecule first, which can take several eV more than the energy given. Only the breaks that are listed were calculated, and another, such as one within a ligand or the loss of H2 or HX, may need less.", "breaks": [{"parts": [{"species": "Mo(OMe)2", "name": "dimethoxomolybdenum", "spins": {"Mo(OMe)2": "triplet"}, "notes": ["Its ions weren't calculated here."]}, {"species": "O", "name": "oxygen atom", "spins": {"O": "triplet", "O⁺": "quartet", "O⁻": "doublet"}, "in_ωB97M-V_eV": {"adiabatic ionisation energy": 13.79, "adiabatic electron affinity": 1.47}}], "thresholds": [{"bond dissociation energy at 0 K": "MoO(OMe)2 → Mo(OMe)2 + O", "eV": {"ωB97M-V": 6.65, "PBE0-D3(BJ)": 6.74, "r²SCAN-D4": 7.14, "B2GP-PLYP-D3(BJ)": 7.0, "CCSD(T)": 6.94}, "agreement": "They agree on its sign, and span 0.49 eV (7% of ωB97M-V's).", "of_which_eV": {"zero-point": -0.07, "spin–orbit": -0.01}}, {"dissociative ionisation": "e⁻ + MoO(OMe)2 → Mo(OMe)2 + O⁺ + 2 e⁻", "eV": {"ωB97M-V": 20.44, "PBE0-D3(BJ)": 20.57, "r²SCAN-D4": 20.82, "B2GP-PLYP-D3(BJ)": 20.65, "CCSD(T)": 20.45}, "agreement": "They agree on its sign, and span 0.38 eV (2% of ωB97M-V's).", "of_which_eV": {"zero-point": -0.07, "spin–orbit": -0.01}, "dissociation_energy_of_MoO(OMe)2⁺_into_these_in_ωB97M-V_eV": 13.13}, {"dissociative attachment": "e⁻ + MoO(OMe)2 → Mo(OMe)2 + O⁻", "eV": {"ωB97M-V": 5.19, "PBE0-D3(BJ)": 5.37, "r²SCAN-D4": 5.65, "B2GP-PLYP-D3(BJ)": 5.63, "CCSD(T)": 5.55}, "agreement": "They agree on its sign, and span 0.46 eV (9% of ωB97M-V's).", "of_which_eV": {"zero-point": -0.07, "spin–orbit": -0.01}, "dissociation_energy_of_MoO(OMe)2⁻_into_these_in_ωB97M-V_eV": 6.24}]}, {"parts": [{"species": "MoO(OMe)", "name": "methoxooxomolybdenum", "spins": {"MoO(OMe)": "quartet", "MoO(OMe)⁺": "triplet", "MoO(OMe)⁻": "triplet"}, "in_ωB97M-V_eV": {"adiabatic ionisation energy": 7.61, "adiabatic electron affinity": 1.05}}, {"species": "OCH3", "name": "methoxy radical", "spins": {"OCH3": "doublet", "OCH3⁺": "singlet", "OCH3⁻": "singlet"}, "in_ωB97M-V_eV": {"adiabatic ionisation energy, to OCH3⁺ (rearranged)": 7.17, "adiabatic electron affinity": 1.46}, "notes": ["OCH3⁺ has 1 stretched or broken C–H bond (1.89 Å) and 1 new O–H contact at a bonding distance (0.98 Å).", "In the search's def2-SVP, the lowest form with the neutral's bonds is a triplet 3.5 eV higher, which may not be a minimum."]}], "thresholds": [{"bond dissociation energy at 0 K": "MoO(OMe)2 → MoO(OMe) + OCH3", "eV": {"ωB97M-V": 3.88, "PBE0-D3(BJ)": 3.57, "r²SCAN-D4": 3.61, "B2GP-PLYP-D3(BJ)": 4.03, "CCSD(T)": 4.0}, "agreement": "They agree on its sign, and span 0.46 eV (12% of ωB97M-V's).", "of_which_eV": {"zero-point": -0.14, "spin–orbit": 0.01}}, {"dissociative ionisation": "e⁻ + MoO(OMe)2 → MoO(OMe)⁺ + OCH3 + 2 e⁻", "eV": {"ωB97M-V": 11.49, "PBE0-D3(BJ)": 11.28, "r²SCAN-D4": 11.36, "B2GP-PLYP-D3(BJ)": 11.59, "CCSD(T)": 11.72}, "agreement": "They agree on its sign, and span 0.44 eV (4% of ωB97M-V's).", "of_which_eV": {"zero-point": -0.13, "spin–orbit": 0.01}, "dissociation_energy_of_MoO(OMe)2⁺_into_these_in_ωB97M-V_eV": 4.18}, {"dissociative ionisation": "e⁻ + MoO(OMe)2 → MoO(OMe) + OCH3⁺ (rearranged) + 2 e⁻", "eV": {"ωB97M-V": 11.06, "PBE0-D3(BJ)": 10.93, "r²SCAN-D4": 11.05, "B2GP-PLYP-D3(BJ)": 11.2, "CCSD(T)": 11.15}, "agreement": "They agree on its sign, and span 0.27 eV (2% of ωB97M-V's).", "of_which_eV": {"zero-point": -0.03, "spin–orbit": 0.01}, "dissociation_energy_of_MoO(OMe)2⁺_into_these_in_ωB97M-V_eV": 3.74}, {"dissociative attachment": "e⁻ + MoO(OMe)2 → MoO(OMe)⁻ + OCH3", "eV": {"ωB97M-V": 2.83, "PBE0-D3(BJ)": 2.78, "r²SCAN-D4": 2.88, "B2GP-PLYP-D3(BJ)": 3.09, "CCSD(T)": 2.98}, "agreement": "They agree on its sign, and span 0.31 eV (11% of ωB97M-V's).", "of_which_eV": {"zero-point": -0.17, "spin–orbit": 0.01}, "dissociation_energy_of_MoO(OMe)2⁻_into_these_in_ωB97M-V_eV": 3.89}, {"dissociative attachment": "e⁻ + MoO(OMe)2 → MoO(OMe) + OCH3⁻", "eV": {"ωB97M-V": 2.42, "PBE0-D3(BJ)": 2.19, "r²SCAN-D4": 2.22, "B2GP-PLYP-D3(BJ)": 2.53, "CCSD(T)": 2.46}, "agreement": "They agree on its sign, and span 0.34 eV (14% of ωB97M-V's).", "of_which_eV": {"zero-point": -0.17, "spin–orbit": 0.01}, "dissociation_energy_of_MoO(OMe)2⁻_into_these_in_ωB97M-V_eV": 3.48}, {"ion pair": "e⁻ + MoO(OMe)2 → MoO(OMe)⁻ + OCH3⁺ (rearranged) + e⁻", "eV": {"ωB97M-V": 10.01, "PBE0-D3(BJ)": 10.14, "r²SCAN-D4": 10.32, "B2GP-PLYP-D3(BJ)": 10.27, "CCSD(T)": 10.12}, "agreement": "They agree on its sign, and span 0.31 eV (3% of ωB97M-V's).", "of_which_eV": {"zero-point": -0.06, "spin–orbit": 0.01}}]}], "notes": ["Some or all of the channels that give an ion of Mo(OMe)2 are missing here, and they may need much less than those given."]}, "structures": [{"species": "MoO(OMe)2", "spin": "singlet", "spins_relaxed": ["singlet", "triplet"], "electronic_energies_of_other_low_spins_over_this_one_eV": {"triplet": {"ωB97M-V": 0.09, "PBE0-D3(BJ)": -0.1, "r²SCAN-D4": -0.09, "B2GP-PLYP-D3(BJ)": 0.15}}, "starts_relaxed": {"by the learned potential": 66, "by DFT": 2}, "in_ωB97X-D3(BJ)": {"parts": [{"part": "Mo", "count": 1, "Hirshfeld_charge_e": 0.65}, {"part": "O", "count": 1, "distances_Å": {"Mo–O": 1.661}, "Hirshfeld_charge_e": -0.37}, {"part": "OMe", "count": 2, "distances_Å": {"Mo–O": 1.826}, "Hirshfeld_charge_e": -0.14}], "angles_degrees": {"O–Mo–O": [116, 128]}, "zero_point_energy_eV": 2.356, "atoms_Å": "Mo 0.000 0.000 0.000; O 0.004 1.637 -0.283; C -0.441 -0.942 3.057; O -0.271 -0.516 1.731; H -1.363 -1.524 3.135; H -0.503 -0.075 3.720; H 0.406 -1.566 3.352; C 0.602 -2.012 -2.445; O 0.319 -1.062 -1.451; H 1.049 -1.517 -3.310; H -0.327 -2.502 -2.749; H 1.295 -2.762 -2.056"}}, {"species": "MoO(OMe)2⁺", "spin": "doublet", "⟨S²⟩_in_ωB97M-V": 0.75, "starts_relaxed": {"by the learned potential": 26, "by DFT": 2}, "in_ωB97X-D3(BJ)": {"parts": [{"part": "Mo", "count": 1, "Hirshfeld_charge_e": 1.12, "Hirshfeld_spin": 0.94}, {"part": "O", "count": 1, "distances_Å": {"Mo–O": 1.641}, "Hirshfeld_charge_e": -0.24, "Hirshfeld_spin": 0.02}, {"part": "OMe", "count": 2, "distances_Å": {"Mo–O": 1.785}, "Hirshfeld_charge_e": 0.06, "Hirshfeld_spin": 0.02}], "angles_degrees": {"O–Mo–O": [114, 120]}, "zero_point_energy_eV": 2.382, "atoms_Å": "Mo 0.000 0.000 0.000; O 0.400 1.574 -0.236; C 0.479 -0.493 3.082; O 0.038 -0.503 1.712; H -0.368 -0.808 3.689; H 0.791 0.517 3.343; H 1.301 -1.202 3.175; C 1.510 -1.543 -2.300; O 0.607 -1.095 -1.272; H 1.952 -0.674 -2.785; H 0.920 -2.126 -3.006; H 2.270 -2.168 -1.831"}}, {"species": "MoO(OMe)2⁻", "spin": "doublet", "⟨S²⟩_in_ωB97M-V": 0.76, "spins_relaxed": ["doublet", "quartet"], "electronic_energies_of_other_low_spins_over_this_one_eV": {"quartet": {"ωB97M-V": 0.37, "PBE0-D3(BJ)": 0.19, "r²SCAN-D4": 0.19, "B2GP-PLYP-D3(BJ)": 0.43}}, "starts_relaxed": {"by the learned potential": 52, "by DFT": 6}, "in_ωB97X-D3(BJ)": {"parts": [{"part": "Mo", "count": 1, "Hirshfeld_charge_e": 0.32, "Hirshfeld_spin": 0.91}, {"part": "O", "count": 1, "distances_Å": {"Mo–O": 1.693}, "Hirshfeld_charge_e": -0.5, "Hirshfeld_spin": -0.02}, {"part": "OMe", "count": 2, "distances_Å": {"Mo–O": 1.95}, "Hirshfeld_charge_e": -0.41, "Hirshfeld_spin": 0.05}], "angles_degrees": {"O–Mo–O": [116, 122]}, "zero_point_energy_eV": 2.295, "atoms_Å": "Mo 0.000 0.000 0.000; O -0.839 1.400 -0.450; C -0.918 -1.086 2.696; O 0.075 -0.599 1.854; H -1.270 -2.083 2.386; H -1.799 -0.427 2.731; H -0.530 -1.174 3.725; C 0.158 -2.047 -2.259; O 0.760 -1.214 -1.323; H -0.571 -1.513 -2.887; H -0.375 -2.885 -1.784; H 0.922 -2.474 -2.930"}}], "notes_on_the_results": {"doubts": ["ωB97M-V is 0.37 eV from CCSD(T) for e⁻ + MoO(OMe)2 → Mo(OMe)2 + O⁻, so the main value is unsure.", "CCSD(T) is unsure, since its triples move it by 0.65 eV for e⁻ + MoO(OMe)2 → Mo(OMe)2 + O⁺ + 2 e⁻ (and over 0.6 eV for 1 more threshold).", "The methods disagree on the spin of MoO(OMe)2: the triplet is lower in PBE0-D3(BJ) and r²SCAN-D4, by up to 0.10 eV. The relaxed MoO(OMe)2 is taken as the singlet in every method.", "The methods disagree on the spin of Mo(OMe)2: the quintet is lower in PBE0-D3(BJ) and r²SCAN-D4, by up to 0.38 eV. The relaxed Mo(OMe)2 is taken as the triplet in every method."]}, "run_times": ["search over shapes, conformers and spins, with the learned potential OrbMol-v2, 3 runs (7 to 12 atoms): 23 to 58 s each on 4 vCPUs (AMD EPYC, Intel Xeon).", "ωB97X-D3(BJ) relaxations of a neutral species, with its vibrations, and its single points in four functionals and with spin–orbit coupling, and its ions at that structure, its Hartree–Fock orbitals and its dipole in small fields, in PySCF (12 atoms): 1,524 s on 8 vCPUs (Intel Xeon).", "CCSD(T) in a quadruple-zeta basis, in PySCF, 13 runs (7 to 12 atoms): 307 to 5,462 s each on 16 vCPUs (AMD EPYC, Intel Xeon).", "search over the ions' shapes, conformers and spins, with the learned potential OrbMol-v2, 3 runs (5 to 12 atoms): 34 to 57 s each on 4 vCPUs (AMD EPYC, Intel Xeon).", "ωB97X-D3(BJ) relaxations of a cation, with its vibrations, and its single points in four functionals and with spin–orbit coupling, in PySCF (12 atoms): 934 s on 8 vCPUs (AMD EPYC).", "ωB97X-D3(BJ) relaxations of an anion, with its vibrations, and its single points in four functionals and with spin–orbit coupling, in PySCF (12 atoms): 2,028 s on 8 vCPUs (AMD EPYC).", "ωB97X-D3(BJ) relaxations of a neutral species, with its vibrations, and its single points in four functionals and with spin–orbit coupling, in PySCF (11 atoms): 851 s on 8 vCPUs (Intel Xeon).", "ωB97X-D3(BJ) relaxations of a neutral species, with its vibrations, and its single points in four functionals and with spin–orbit coupling, and its ions at that structure, its Hartree–Fock orbitals and its dipole in small fields, in PySCF, 3 runs (1 to 7 atoms): 36 to 1,262 s each on 4 vCPUs (AMD EPYC).", "CCSD(T) in a quadruple-zeta basis, in PySCF, 6 runs (1 to 5 atoms): 5 to 30 s each on 4 vCPUs (AMD EPYC).", "ωB97X-D3(BJ) relaxations of a cation, with its vibrations, and its single points in four functionals and with spin–orbit coupling, in PySCF, 3 runs (1 to 7 atoms): 7 to 839 s each on 4 vCPUs (AMD EPYC, Intel Xeon).", "ωB97X-D3(BJ) relaxations of an anion, with its vibrations, and its single points in four functionals and with spin–orbit coupling, in PySCF, 3 runs (1 to 7 atoms): 10 to 1,373 s each on 4 vCPUs (AMD EPYC, Intel Xeon).", "a repeat of a neutral's Hartree–Fock orbitals, in PySCF (12 atoms): 18 s on 16 vCPUs (AMD EPYC)."]}